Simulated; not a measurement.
{"formula": "PdSiS3", "space_group": "C2/m", "property": "electronic permittivity and Born charges", "method": {"name": "HSE06 perturbation theory, with the ions held, on the structure from r²SCAN+rVV10", "program": "dft", "known_error": "In our tests of HSE06 on 19 crystals without moments, the electronic permittivity was typically 2% from the measured one, and at worst 35% too low."}, "notes": ["Those differ slightly, which adds to the error of any difference between the runs, and can by itself fail a check.", "The indices and the reflectance, at normal incidence, hold well below the gap and above the vibrations, and the polarisability is by Clausius and Mossotti's relation. A single permittivity is a mean over directions, and the single index and the reflectance follow from the mean electronic permittivity. The principal indices are listed lowest first, and the birefringence is their spread.", "Tensors have x along a and y in the plane of a and b, and a Born tensor is that of the atom at its site's listed position, with a row for each direction of the field. An element's sites are numbered in the structure's order.", "The structure's stability wasn't tested in HSE06.", "The remaining notes are on the crystal's structure and ground state.", "The gap in r²SCAN+rVV10 is typically 20 to 30% too narrow, by our tests."], "caution": "Some of these results are doubtful; see the notes after them.", "structure": {"cell": {"a": 14.015, "b": 3.403, "c": 9.081, "beta": 106.8}, "sites": [["Pd", "4i", 0.1103, 0, 0.4735], ["Si", "4i", 0.4153, 0, 0.196], ["S", "4i", 0.1262, 0, 0.9548], ["S", "4i", 0.3251, 0, 0.3495], ["S", "4i", 0.4264, 0, 0.71]], "relaxed_in": "r²SCAN+rVV10", "starting_structure": "a calculated one, made by putting other elements into a structure from the Materials Project or the Crystallography Open Database and relaxing it with the learned potential PET-OMat"}, "values": {"electronic_permittivity": 6.06, "refractive_index": 2.46, "principal_refractive_indices": [2.1, 2.397, 2.834], "birefringence": 0.734, "reflectance_below_the_gap": 0.178, "electronic_polarisability_Å3_per_formula_unit": 15.5, "electronic_permittivity_tensor": [[4.44, 0, 0.18], [0, 8.03, 0], [0.18, 0, 5.72]], "born_charges_e": [{"site": "Pd", "mean": 0.86, "tensor": [[0.16, 0, 0.08], [0, 1.8, 0], [0.14, 0, 0.62]]}, {"site": "Si", "mean": 2.52, "tensor": [[1.84, 0, 0.03], [0, 3.15, 0], [0.07, 0, 2.57]]}, {"site": "S1", "mean": -1.53, "tensor": [[-0.53, 0, -0.11], [0, -2.82, 0], [-0.13, 0, -1.26]]}, {"site": "S2", "mean": -0.93, "tensor": [[-0.63, 0, 0.27], [0, -1.1, 0], [0.38, 0, -1.07]]}, {"site": "S3", "mean": -0.91, "tensor": [[-0.85, 0, -0.27], [0, -1.03, 0], [-0.46, 0, -0.86]]}]}, "ground_state": {"method": "r²SCAN+rVV10", "program": "dft", "energy_above_hull_meV_per_atom": 16, "magnetic_order": "none"}, "notes_on_the_results": {"notes": ["The field's k-mesh was a little too coarse. So HSE06's response is corrected by two thirds of the change that r²SCAN shows from that mesh to a converged one, since HSE06's electronic permittivity changed by about that share in our tests. Uncorrected, the mean electronic permittivity is 5.89.", "Where the gap without exact exchange is narrow or closed, as it is here, HSE06's electronic permittivity can be far off."]}, "run_times": {"this_property": ["HSE06 single point (10 atoms, 25 k-points): 9 s on 16 vCPUs (AMD EPYC).", "HSE06 DFPT permittivity and Born charges with their ground state (10 atoms, 25 k-points): 7.6 min on 16 vCPUs (AMD EPYC).", "r²SCAN DFPT permittivity and Born charges with their ground state (10 atoms, 25 k-points): 23 s on 16 vCPUs (AMD EPYC).", "r²SCAN DFPT permittivity and Born charges with their ground state (10 atoms, 81 k-points, further k-points of its own for the field's response): 18 s on 16 vCPUs (AMD EPYC).", "Together these used 2.2 vCPU-hours."]}}